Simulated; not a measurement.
{"formula": "Ni9RuGa2", "space_group": "P4/mmm", "property": "magnetic moments under pressure", "method": {"name": "r²SCAN, from cells of slightly less and more volume with the shape and atoms relaxed, at 0 K", "program": "dft", "known_error": "In our tests of r²SCAN on three strongly magnetic metals, the net moment's fall with pressure was within 12% of the measured one in two of them, but three times too small in YFe₂, and in 29 crystals whose d ln m/d ln V was 1 or more, another meta-GGA found no magnetic order in half, and typically differed by a factor of two in the rest."}, "notes": ["The remaining notes are on the crystal's structure and ground state.", "r²SCAN can give a metal moments that are too large, or that the real one lacks, and can choose the wrong order."], "caution": "The crystal's structure or ground state is in some doubt; see the notes after the results.", "structure": {"cell": {"a": 3.567, "c": 10.606}, "sites": [["Ni", "1a", 0, 0, 0], ["Ni", "2e", 0, 0.5, 0.5], ["Ni", "2g", 0, 0, 0.3342], ["Ni", "4i", 0, 0.5, 0.1683], ["Ru", "1c", 0.5, 0.5, 0], ["Ga", "2h", 0.5, 0.5, 0.3363]], "relaxed_in": "r²SCAN", "starting_structure": "a calculated one, made by putting other elements into a structure from the Materials Project or the Crystallography Open Database and relaxing it with the learned potential PET-OMat"}, "values": {"log_moment_slope_with_log_volume": 1.36, "hydrostatic_bulk_modulus_GPa": 207}, "ground_state": {"method": "r²SCAN", "program": "dft", "energy_above_hull_meV_per_atom": 31, "magnetic_order": "ferromagnetic"}, "notes_on_the_results": {"notes": ["With 2% less and more volume (steps of 0.02 in ln V), and the shape and atoms relaxed, in the same magnetic order, the pressure changes by +4.34 and −3.94 GPa, which is a bulk modulus of 207 GPa. Each 1% of volume changes a by 0.33% and c by 0.35%.", "The integral of the spin density's size, which is 0.63 μB per atom, changes by −2.80% when squeezed and by +2.64% when stretched, so d ln m/d ln V is 1.36. The net moment changes by −0.144 and +0.132 μB per formula unit.", "The remaining notes are on the crystal's structure and ground state.", "The ground state leaves out spin–orbit coupling, which is strong on Ru, and can change or remove the moments, and with them the order and any gap."]}, "run_times": {"this_property": ["r²SCAN relaxation in a fixed cell, 7 runs (12 atoms, 726 k-points, spin-polarised): from 37 s to 52 s (both of those: 2 steps) on 16 vCPUs (Intel Xeon), summing to 5.2 min."]}}